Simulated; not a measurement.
{"molecule": "As(CF3)3", "what": "The cross section and rate for the ionisation of tris(trifluoromethyl)arsine by electrons, with its polarisability, in the gas", "formula": "C3AsF9", "ligands": {"CF3": "trifluoromethyl"}, "about": "Each species is calculated as one molecule in vacuum, in its lowest form found. Molecules are chosen to fill series, and some have never been made.", "series": ["The ions of M(CF3)3, in the gas", "The ions of AsX3, in the gas", "The ions of AsH₃₋ₙ(CF3)ₙ, in the gas", "The ions of As(CF3)ₙ, in the gas"], "method": {"structure": "The lowest form found of the neutral, a singlet, from starts that the learned potential OrbMol-v2 proposed. It was relaxed in ωB97X-D3(BJ), in PySCF.", "cross_section": "The binary-encounter-Bethe (BEB) model of Kim and Rudd (Phys. Rev. A 50, 3954), a formula with no fitted constant, on the binding and kinetic energies of Hartree–Fock orbitals from PySCF 2.15.1. Those are in def2-TZVP. The level with the largest share (95%) of the orbital that ωB97X-D3(BJ)'s ion lacks is moved to ωB97M-V's vertical ionisation energy, as is any that lies above that, and the others keep Hartree–Fock's energies, which are often too deep. The rates depend strongly on those levels, so they're rougher than the peak. It's the total over all the ions that a collision gives, but leaves out excitation followed by autoionisation. Orbitals of like energies are listed together. Atoms beyond Ne have that basis uncontracted, and SBKJC core potentials, after Huo and Kim (Chem. Phys. Lett. 319, 576). Ionisation from those cores is left out.", "on_G₀W₀'s_levels": "The same sum, on ωB97X-D3(BJ)'s orbitals in that basis, with their binding energies from PySCF's G₀W₀ (density-fitted, by analytic continuation), and with no level moved. Each estimates a band of the photoelectron spectrum, without spin–orbit coupling, though beyond about 20 eV a real band often breaks up into satellites. Levels that DFT puts deeper than 40 eV only keep DFT's energies, and are marked so. A level's make-up is Löwdin's, in the free atoms' orbitals.", "dipole_and_polarisability": "ωB97M-V without its VV10 term, in PySCF, with all electrons in x2c-TZVPPall and diffuse functions. The polarisability is the electronic part alone, from the dipole in small static fields."}, "checks_against_measurements": ["On 13 measured peak cross sections of main-group molecules (etchants, CO2 and halides of Si, Ga, Ge and Sn), BEB on Hartree–Fock's levels is off by a mean of 1.54 Å² (20.6%), and it misses the limits that were set beforehand (20% in values, 50% in their differences, and 85% of those with the right sign). Its mean signed error is -9.8%, and its largest is 3.71 Å². Its differences between related molecules are 38% off, and 10 of the 11 that are clearly not zero have the right sign. On those 13, BEB on G₀W₀'s levels is off by 22.7%, and misses the limits too. On 7 more (alcohols, oxides of nitrogen and C2H2), which are too few to judge, the two are off by 12.5% and 20.6%, or 16.1% and 19.5% with a rough value for SiMe4.", "The rates, and the cross sections away from the peak, aren't checked.", "On 240 measured photoelectron bands up to 20 eV, of 50 small closed-shell molecules with no metal (matched in order), G₀W₀ is off by a mean of 0.24 eV (1.6%) and at most 1.0 eV, which passes the limit of 3% that was set beforehand. On 58 measured first bands of closed shells, many with heavy atoms, G₀W₀ is off by a mean of 0.15 eV (1.3%) and at most 0.5 eV, which passes the limit of 3% that was set beforehand. Radicals' aren't checked.", "On 16 measured polarisabilities (of hydrides, halides, three metallocenes and OsO4), ωB97M-V is off by a mean of 0.31 Å³ (3.6%), which passes the limit of 6% that was set beforehand, as do its trends. It had no case like this one, so this counts as unchecked."], "vertical_ionisation_energy_eV": {"ωB97M-V": 11.3, "PBE0-D3(BJ)": 11.15, "r²SCAN-D4": 10.95, "B2GP-PLYP-D3(BJ)": 11.37}, "Hartree–Fock_orbitals_[binding_eV,kinetic_eV,electrons]": [[12.2, 29.8, 2, "moved to the ionisation energy"], [14.4, 59.4, 4], [18.5, 93.8, 12], [19.0, 89.7, 6], [19.8, 71.0, 2], [20.0, 84.2, 12], [22.6, 69.2, 4], [23.1, 74.1, 12], [25.1, 59.2, 2], [27.0, 79.6, 4], [28.6, 50.0, 2], [45.2, 105.2, 12], [47.7, 91.6, 6], [314.0, 436.5, 6], [717.4, 1013.4, 18]], "BEB_cross_section_Å²": {"12 eV": 0.0708, "15 eV": 0.431, "20 eV": 1.42, "30 eV": 5.48, "50 eV": 10.8, "70 eV": 13.2, "100 eV": 14.5, "200 eV": 13.6, "500 eV": 9.12, "1000 eV": 5.85}, "its_peak": {"eV": 119, "Å²": 14.6}, "BEB_rate_coefficient_for_Maxwellian_electrons_m³_per_s": {"kT = 2 eV": {"value": 6.5e-17, "with_the_methods'_highest_and_lowest_ionisation_energies": [6.3e-17, 7.8e-17]}, "kT = 3 eV": {"value": 7.2e-16, "with_the_methods'_highest_and_lowest_ionisation_energies": [7e-16, 8e-16]}, "kT = 5 eV": {"value": 6.8e-15, "with_the_methods'_highest_and_lowest_ionisation_energies": [6.7e-15, 7.2e-15]}, "kT = 10 eV": {"value": 5.4e-14, "with_the_methods'_highest_and_lowest_ionisation_energies": [5.4e-14, 5.5e-14]}}, "on_G₀W₀'s_levels": {"G₀W₀_levels_[binding_eV,kinetic_eV,electrons,make-up]": [[11.5, 35.9, 2, "58% As 4p"], [13.0, 66.1, 4, "50% F 2p, 23% As 4p"], [15.8, 96.7, 6, "100% F 2p"], [16.2, 94.4, 6, "99% F 2p"], [16.6, 90.1, 6, "98% F 2p"], [17.4, 85.1, 12, "99% F 2p"], [17.6, 66.7, 2, "74% F 2p, 22% As 4s"], [19.9, 64.5, 4, "64% F 2p, 25% C 2p"], [20.8, 75.7, 12, "72% F 2p"], [22.5, 66.0, 2, "55% F 2p"], [24.0, 83.2, 4, "55% F 2p, 21% F 2s"], [24.8, 42.6, 2, "28% As 4s, 23% C 2p"], [38.7, 105.6, 12, "82% F 2s"], [40.2, 89.9, 6, "69% F 2s, 20% C 2s", "DFT's"], [287.3, 436.0, 6, "100% C 1s", "DFT's"], [675.5, 1012.8, 18, "100% F 1s", "DFT's"]], "BEB_cross_section_Å²": {"12 eV": 0.0399, "15 eV": 0.488, "20 eV": 2.4, "30 eV": 7.67, "50 eV": 13.7, "70 eV": 16.4, "100 eV": 17.6, "200 eV": 16.1, "500 eV": 10.7, "1000 eV": 6.79}, "its_peak": {"eV": 112, "Å²": 17.6}, "BEB_rate_coefficient_for_Maxwellian_electrons_m³_per_s": {"kT = 2 eV": 7.8e-17, "kT = 3 eV": 9.8e-16, "kT = 5 eV": 9.7e-15, "kT = 10 eV": 7.4e-14}, "agreement": "Its first level, at 11.53 eV, is 2% above ωB97M-V's vertical ionisation energy. Its peak is 21% above that on Hartree–Fock's levels, and its rate at kT = 3 eV is 37% above theirs."}, "in_ωB97M-V": {"dipole_moment_D": 1.52, "mean_polarisability_Å³": 11.4}, "atoms_in_ωB97X-D3(BJ)_Å": "As 0.000 0.000 0.000; F 0.293 1.624 2.328; C 0.591 0.401 1.878; F 1.926 0.239 1.950; F 0.019 -0.492 2.705; F -2.436 0.731 1.051; C -1.649 1.146 0.040; F -1.438 2.458 0.188; F -2.320 0.965 -1.112; F 0.628 1.712 -2.062; C 1.186 1.356 -0.890; F 1.422 2.468 -0.186; F 2.371 0.775 -1.151", "run_times": ["ωB97X-D3(BJ) relaxations of a neutral species, with its vibrations, and its single points in four functionals and with spin–orbit coupling, and its ions at that structure, its Hartree–Fock orbitals and its dipole in small fields, in PySCF (13 atoms): 1,027 s on 16 vCPUs (AMD EPYC).", "ωB97X-D3(BJ) single points of a neutral and its cation, with the neutral's Hartree–Fock orbitals and G0W0 levels, in PySCF (13 atoms): 296 s on 16 vCPUs (Intel Xeon)."]}